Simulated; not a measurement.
{"formula": "Y3InO6", "space_group": "R-3", "property": "Seebeck coefficient against doping and temperature", "of": {"carriers": "holes"}, "method": {"name": "Boltzmann equation at a constant relaxation time, on r²SCAN's bands with spin–orbit coupling", "program": "The DFT code and BoltzTraP2 26.3.1"}, "notes": ["BoltzTraP2 interpolated the bands from 140 k-points that symmetry leaves distinct, and misses further points near the edges by about 1 meV.", "Each mass is that of one parabolic band with as many holes and the same conductivity or Seebeck coefficient.", "The values without an axis are for grains of all orientations side by side.", "While one sign of carrier conducts, the coefficient depends on how the relaxation time changes with energy, and not on its length. The second set of values has scattering in proportion to the density of states, which in doped crystals missed measurements by more, nearly always falling short, and sometimes had the wrong sign.", "Doping only moves the Fermi level in the static crystal's bands, which is crude at 10²¹ per cm³. Phonon drag and polarons are left out, and whether the crystal can be so doped or so heated isn't calculated.", "The remaining notes are on the crystal's structure and ground state.", "The gap in r²SCAN is typically 20 to 30% too narrow, by our tests."], "caution": "Some of these results are doubtful; see the notes after them.", "values": {"net_doping_per_cm3": [1e+18, 1e+19, 1e+20, 1e+21], "seebeck_coefficient_microvolt_per_K": {"300 K": [747, 549, 351, 152], "600 K": [797, 599, 400, 201], "900 K": [828, 630, 431, 232]}, "seebeck_coefficient_with_scattering_by_density_of_states_microvolt_per_K": {"300 K": [729, 531, 334, 141], "600 K": [779, 580, 382, 182], "900 K": [806, 608, 410, 210]}, "seebeck_coefficient_by_axis_microvolt_per_K": {"a": {"300 K": [749, 551, 352, 154], "600 K": [796, 598, 399, 199], "900 K": [824, 626, 428, 228]}, "c": {"300 K": [739, 540, 342, 144], "600 K": [802, 604, 406, 210], "900 K": [844, 646, 448, 252]}}, "conductivity_over_relaxation_time_1e18_per_ohm_m_s": {"300 K": [0.0074, 0.074, 0.74, 7.1], "600 K": [0.006, 0.06, 0.59, 5.6], "900 K": [0.0047, 0.047, 0.47, 4.4]}, "conductivity_over_relaxation_time_by_axis_1e18_per_ohm_m_s": {"a": {"300 K": [0.0092, 0.092, 0.91, 8.8], "600 K": [0.0074, 0.074, 0.74, 7.0], "900 K": [0.0057, 0.057, 0.57, 5.4]}, "c": {"300 K": [0.004, 0.04, 0.39, 3.6], "600 K": [0.0031, 0.031, 0.31, 2.9], "900 K": [0.0026, 0.026, 0.26, 2.4]}}, "fermi_level_below_the_valence_band_top_eV": {"300 K": [-0.17, -0.11, -0.05, 0.03], "600 K": [-0.38, -0.26, -0.14, -0.01], "900 K": [-0.62, -0.44, -0.26, -0.07]}, "conductivity_mass_in_electron_masses": {"300 K": [3.8, 3.8, 3.8, 4.0], "600 K": [4.7, 4.7, 4.7, 5.0], "900 K": [6.0, 6.0, 6.1, 6.4]}, "seebeck_mass_in_electron_masses": {"300 K": [7.2, 7.1, 7.1, 6.2], "600 K": [5.2, 5.2, 5.2, 4.8], "900 K": [4.4, 4.4, 4.4, 4.2]}, "highest_power_factor_over_relaxation_time_1e10_W_per_m_K2_s": {"300 K": 17, "600 K": 23, "900 K": 24}, "doping_at_that_power_factor_per_cm3": {"300 K": 7e+20, "600 K": 1e+21, "900 K": 1e+21}, "seebeck_coefficient_at_that_power_factor_microvolt_per_K": {"300 K": 179, "600 K": 201, "900 K": 232}, "gap_of_these_bands_eV": 4.22}, "structure": {"cell": {"a": 9.52, "c": 11.063}, "sites": [["Y", "18f", 0.0407, 0.2665, 0.2065], ["In", "3a", 0, 0, 0], ["In", "3b", 0, 0, 0.5], ["O", "18f", 0.0267, 0.2136, 0.4028], ["O", "18f", 0.028, 0.1872, 0.8752]], "relaxed_in": "r²SCAN", "starting_structure": "a calculated one from the Alexandria database"}, "ground_state": {"method": "r²SCAN", "program": "dft", "energy_above_hull_meV_per_atom": 9, "magnetic_order": "none"}, "notes_on_the_results": {"notes": ["The bands have a gap of 4.22 eV, against a gap of 4.23 eV without spin–orbit coupling.", "Within 0.3 eV of their top, the valence bands have maxima at the zone-boundary point k = (0, 1, 0.5) (one valley), at the zone-boundary point k = (0, 1, 0.5) (one valley, 0.03 eV lower), at a point near k = (0.2, 0.75, 0.2) (6 valleys, 0.22 eV lower), at Γ (one valley, 0.26 eV lower) and further off at other points. Here k is in the reciprocal axes of the conventional cell. Valleys with a barrier of under 15 meV between them count as one.", "The highest power factor is sought among the dopings of 10¹⁷ to 10²¹ per cm³ that give the coefficient the carriers' own sign, and leave the Fermi level within 0.5 eV of the gap. At 600 and 900 K it is still rising at one of those limits.", "The remaining notes are on the crystal's structure and ground state.", "Learned potentials relaxed some other structures of this formula and put them higher, and DFT didn't calculate them, so one may still be lower."], "on_the_method": {"known_error": "In our only tests with gaps over 1 eV in r²SCAN, on three oxides and TiCoSb, whose gaps reach 2.2 eV, it fell short of all 14 measured coefficients, typically by a third."}}, "run_times": {"this_property": ["r²SCAN+SOC single point with band energies, 3 runs (20 atoms, 32 k-points): from 17 s (bands at 26 k-points) to 56 s (bands at 126 k-points) on 16 vCPUs (AMD EPYC), summing to 93 s.", "BoltzTraP2, band interpolation and Boltzmann transport (20 atoms, 17 bands, 140 irreducible k-points): 6 s on 4 vCPUs (Intel Xeon).", "BoltzTraP2, band interpolation and search for valleys (20 atoms, 17 bands, 140 irreducible k-points): 2 s on 4 vCPUs (Intel Xeon).", "Together these used 25 vCPU-minutes."]}}